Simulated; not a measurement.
{"formula": "ZnIn2Te4", "space_group": "I-4", "property": "effective masses", "method": {"name": "r²SCAN+rVV10 without spin–orbit coupling or phonons, as the bare bands' conductivity masses, averaged over each edge's carriers at 300 K", "program": "The DFT code and BoltzTraP2 26.3.1", "known_error": "In our tests against HSE06 with spin–orbit coupling, r²SCAN's mean masses were 8% off for the electrons of 12 semiconductors and 13% off for the holes of nine, which were mostly too light."}, "notes": ["A carrier's mass is the harmonic mean over directions.", "The distance to the next band is the least at one k-point, among the states within 0.1 eV of the edge.", "Spin–orbit coupling on its heavy atoms can change the masses markedly.", "Spin–orbit coupling splits a degenerate valence top, and can make the holes' density-of-states mass lighter.", "The remaining notes are on the crystal's structure and ground state.", "The gap in r²SCAN+rVV10 is typically 20 to 30% too narrow, by our tests.", "With spin–orbit coupling a gap in r²SCAN+rVV10 is usually too narrow, so it needn't be nearer the real one than the gap without."], "values": {"electron_mass_mₑ": 0.16, "electron_masses_by_direction_mₑ": {"in the ab plane": 0.14, "along c": 0.2}, "electron_density_of_states_mass_mₑ": 0.15, "effective_density_of_conduction_states_at_300_K_per_cm3": 1.4e+18, "conduction_bottom_at": "Γ", "distance_to_the_next_conduction_band_eV": 0.3, "hole_mass_mₑ": 0.5, "hole_masses_by_direction_mₑ": {"in the ab plane": 0.48, "along c": 0.57}, "hole_density_of_states_mass_mₑ": 1.3, "effective_density_of_valence_states_at_300_K_per_cm3": 3.6e+19, "valence_top_at": "Γ", "distance_to_the_next_valence_band_eV": 0.0}, "structure": {"cell": {"a": 6.155, "c": 12.347}, "sites": [["Zn", "2a", 0, 0, 0], ["In", "2b", 0, 0, 0.5], ["In", "2c", 0, 0.5, 0.25], ["Te", "8g", 0.2133, 0.2648, 0.8677]], "relaxed_in": "r²SCAN+rVV10", "starting_structure": "a calculated one from the Materials Project"}, "ground_state": {"method": "r²SCAN+rVV10", "program": "dft", "energy_above_hull_meV_per_atom": 0, "magnetic_order": "none"}, "notes_on_the_results": {"notes": ["Two bands meet at the valence top."]}, "run_times": {"this_property": ["r²SCAN+rVV10 single point with band energies (7 atoms, 36 k-points, bands at 39 k-points): 19 s on 4 vCPUs (AMD EPYC).", "r²SCAN+rVV10 single point with band energies, 5 runs (7 atoms, 36 k-points): from 18 s (bands at 211 k-points) to 52 s (bands at 320 k-points) on 16 vCPUs (AMD EPYC), summing to 2.7 min.", "BoltzTraP2, band interpolation and Boltzmann transport (7 atoms, 5 bands, 747 irreducible k-points): 14 s on 4 vCPUs (AMD EPYC).", "Together these used 45 vCPU-minutes."]}}